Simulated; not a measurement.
{"formula": "Ca5Al2Sb6", "space_group": "Pbam", "property": "Seebeck coefficient against doping and temperature", "of": {"carriers": "holes"}, "method": {"name": "Boltzmann equation at a constant relaxation time, on HSE06's bands with spin–orbit coupling, as our own script fitted them to its levels and r²SCAN's", "program": "The DFT code and BoltzTraP2 26.3.1", "known_error": "In our tests on 16 doped crystals with gaps under 1 eV in r²SCAN, it missed 66 measured coefficients by 20 μV/K in the median, and nine in ten by under 70. Our checks add no k-points between the lines that a note describes, so a value can occasionally be off by several times what they show, above all where many bands cross near an edge, as in a supercell."}, "notes": ["Each mass is that of one parabolic band with as many holes and the same conductivity or Seebeck coefficient. Those are of the holes alone, and count the undoped crystal's own among them.", "The values without an axis are for grains of all orientations side by side.", "While one sign of carrier conducts, the coefficient depends on how the relaxation time changes with energy, and not on its length. The second set of values has scattering in proportion to the density of states, which in doped crystals missed measurements by more, nearly always falling short, and sometimes had the wrong sign.", "The highest power factor is sought among the dopings of 10¹⁷ to 10²¹ per cm³ that give the coefficient the carriers' own sign, and leave the Fermi level within 0.5 eV of the gap.", "Doping only moves the Fermi level in the static crystal's bands, which is crude at 10²¹ per cm³. Phonon drag and polarons are left out, and whether the crystal can be so doped or so heated isn't calculated."], "caution": "Some of these results are doubtful; see the notes after them.", "structure": {"cell": {"a": 12.033, "b": 14.018, "c": 4.456}, "sites": [["Ca", "2a", 0, 0, 0], ["Ca", "4g", 0.0922, 0.2477, 0], ["Ca", "4g", 0.1742, 0.513, 0], ["Al", "4h", 0.169, 0.7117, 0.5], ["Sb", "4g", 0.1612, 0.8212, 0], ["Sb", "4h", 0.0241, 0.4002, 0.5], ["Sb", "4h", 0.1562, 0.0939, 0.5]], "relaxed_in": "r²SCAN+rVV10", "starting_structure": "a calculated one from the Materials Project"}, "values": {"net_doping_per_cm3": [1e+18, 1e+19, 1e+20, 1e+21], "seebeck_coefficient_microvolt_per_K": {"300 K": [518, 322, 140, 8], "600 K": [431, 388, 194, 22], "900 K": [63, 301, 221, 42]}, "seebeck_coefficient_with_scattering_by_density_of_states_microvolt_per_K": {"300 K": [465, 273, 121, -8], "600 K": [365, 368, 185, -7], "900 K": [26, 273, 212, 4]}, "seebeck_coefficient_by_axis_microvolt_per_K": {"a": {"300 K": [495, 299, 118, 35], "600 K": [499, 369, 176, 83], "900 K": [186, 341, 221, 112]}, "b": {"300 K": [505, 311, 137, 25], "600 K": [60, 371, 185, 31], "900 K": [-285, 23, 204, 46]}, "c": {"300 K": [522, 326, 143, 4], "600 K": [489, 392, 196, 16], "900 K": [178, 342, 222, 33]}}, "conductivity_over_relaxation_time_1e18_per_ohm_m_s": {"300 K": [0.059, 0.58, 5.5, 33], "600 K": [0.068, 0.54, 5.2, 33], "900 K": [0.4, 0.63, 4.8, 32]}, "conductivity_over_relaxation_time_by_axis_1e18_per_ohm_m_s": {"a": {"300 K": [0.017, 0.17, 1.4, 7.2], "600 K": [0.015, 0.13, 1.2, 8.3], "900 K": [0.072, 0.13, 1.0, 9.3]}, "b": {"300 K": [0.018, 0.17, 1.5, 6.4], "600 K": [0.027, 0.15, 1.4, 6.9], "900 K": [0.3, 0.25, 1.3, 7.0]}, "c": {"300 K": [0.14, 1.4, 14, 86], "600 K": [0.16, 1.3, 13, 84], "900 K": [0.84, 1.5, 12, 80]}}, "undoped_seebeck_coefficient_microvolt_per_K": {"300 K": -123, "600 K": -29, "900 K": 15}, "undoped_seebeck_coefficient_with_scattering_by_density_of_states_microvolt_per_K": {"300 K": -357, "600 K": -126, "900 K": -19}, "undoped_seebeck_coefficient_by_axis_microvolt_per_K": {"a": {"300 K": 471, "600 K": 255, "900 K": 142}, "b": {"300 K": -805, "600 K": -442, "900 K": -308}, "c": {"300 K": 166, "600 K": 138, "900 K": 135}}, "undoped_conductivity_over_relaxation_time_1e18_per_ohm_m_s": {"300 K": 8e-05, "600 K": 0.043, "900 K": 0.4}, "undoped_conductivity_over_relaxation_time_by_axis_1e18_per_ohm_m_s": {"a": {"300 K": 1.4e-05, "600 K": 0.0068, "900 K": 0.068}, "b": {"300 K": 7.6e-05, "600 K": 0.038, "900 K": 0.33}, "c": {"300 K": 0.00015, "600 K": 0.084, "900 K": 0.81}}, "undoped_carriers_of_each_sign_per_cm3": {"300 K": 590000000000000.0, "600 K": 3.7e+17, "900 K": 4.1e+18}, "fermi_level_below_the_valence_band_top_eV": {"300 K": [-0.09, -0.03, 0.05, 0.37], "600 K": [-0.23, -0.11, 0.02, 0.36], "900 K": [-0.28, -0.2, -0.02, 0.35]}, "conductivity_mass_in_electron_masses": {"300 K": [0.48, 0.48, 0.51, 0.85], "600 K": [0.53, 0.53, 0.54, 0.85], "900 K": [0.57, 0.57, 0.59, 0.88]}, "seebeck_mass_in_electron_masses": {"300 K": [1.2, 1.2, 1.2, null], "600 K": [1.0, 1.0, 0.98, 0.37], "900 K": [0.88, 0.88, 0.83, 0.47]}, "highest_power_factor_over_relaxation_time_1e10_W_per_m_K2_s": {"300 K": 11, "600 K": 20, "900 K": 25}, "doping_at_that_power_factor_per_cm3": {"300 K": 8e+19, "600 K": 1e+20, "900 K": 2e+20}, "seebeck_coefficient_at_that_power_factor_microvolt_per_K": {"300 K": 154, "600 K": 174, "900 K": 182}, "gap_of_these_bands_eV": 0.55}, "ground_state": {"method": "r²SCAN+rVV10", "program": "dft", "energy_above_hull_meV_per_atom": 0, "magnetic_order": "none"}, "notes_on_the_results": {"notes": ["The bands are r²SCAN's, corrected by a fit to HSE06's own levels at 34 k-points. Near the edges the fit misses a point that is left out of it by about 4 meV, on average.", "The bands have a gap of 0.55 eV, against a gap of 0.33 eV in r²SCAN with spin–orbit coupling. HSE06 was made self-consistent on a thin k-mesh, which can widen a narrow gap by about 0.05 eV.", "The sums count the calculated bands' states within 1.2 eV of the band edges, with BoltzTraP2's limit on the Fermi function's argument (fd._FD_XMAX) set to 60. For the second set, our script finds the mean squared velocity at each energy in bins of 0.005 meV, on up to eight randomly shifted k-meshes.", "BoltzTraP2 interpolated the bands from 308 k-points that symmetry leaves distinct, and misses further points near the edges by about 1 meV. The crystal's lattice planes lie up to 14.0 Å apart, so each k-point near a band edge was put on a line of 12 across the zone, at right angles to those planes. As a check, the sums were repeated with lines of half as many, and with a Fourier series that is smoother from one line to the next, each time with other random shifts. That changes the given tables of Seebeck coefficients and conductivities by 2% or less, with a coefficient's size taken as at least 86 μV/K and at most 500. A Seebeck mass is also null where the coefficient is under 10 μV/K in size.", "The undoped crystal's own electrons and holes change the coefficient by 10 μV/K or more up to 10¹⁸ per cm³ at 600 K and up to 10¹⁹ at 900 K, and the second set's often at heavier doping and lower temperature too. Those values hang on the gap, and on giving electrons and holes the same relaxation time.", "The undoped values hang on the gap, and the coefficient above all on the assumption that electrons and holes have the same relaxation time. At 900 K the two sets disagree even in its sign, so the bands alone don't settle it. At 300 K they hold only for a perfect crystal, since a real one's defects can outnumber so few carriers.", "The remaining notes are on the crystal's structure and ground state.", "The ground state's band edges weren't searched for again with spin–orbit coupling, so its gap with that may be too wide.", "In r²SCAN+rVV10, a gap as narrow as this crystal's is often half the real one, or less."]}, "run_times": {"this_property": ["r²SCAN single point, 2 runs (26 atoms): 22 s (12 k-points) and 56 s (81 k-points) on 4 vCPUs (Intel Xeon).", "r²SCAN single point with band energies (26 atoms, 40 k-points, bands at 71 k-points): 4 s on one H100 GPU.", "r²SCAN single point with band energies, 2 runs (26 atoms, 40 k-points): 28 s (bands at 12 k-points) and 73 s (bands at 7 k-points) on 4 vCPUs.", "r²SCAN+SOC single point with band energies, 6 runs (26 atoms, 32 k-points): from 35 s (bands at 4 k-points) to 1.9 min (bands at 53 k-points) on 16 vCPUs (AMD EPYC), summing to 8.5 min.", "Gaussian-process model of a hybrid's correction to the bands, 3 runs: 1 to 3 s each on 4 vCPUs, summing to 6 s.", "HSE06+SOC single point with band energies, 5 runs (26 atoms, 6 k-points, bands at 6 k-points, light settings): 1.9 to 3.2 min each on 32 vCPUs (AMD EPYC), summing to 12 min.", "r²SCAN+SOC single point with band energies, 3 runs (26 atoms, 32 k-points, bands at 46 k-points): 2.0 to 3.9 min each on 16 vCPUs (Intel Xeon), summing to 8.2 min.", "BoltzTraP2, band interpolation and Boltzmann transport, 3 runs (26 atoms, 18 bands): from 10 s (260 irreducible k-points) to 13 s (308 irreducible k-points) on 4 vCPUs (AMD EPYC), summing to 34 s.", "Together these used 11 vCPU-hours and 4 s of an H100."]}}